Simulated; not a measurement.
{"formula": "LaS", "space_group": "Fm-3m", "property": "the elastic constants, and the bulk, shear and Young's moduli, in HSE06", "method": {"name": "small strains in HSE06, starting from the crystal as relaxed in HSE06", "program": "dft", "run_in": "HSE06", "as_run": ["The DFT code strained the relaxed crystal in HSE06. Its stresses are corrected for a coarse k-mesh by runs of r²SCAN. r²SCAN has next to no gap there, so that correction is rough."], "in_general": "The crystal is relaxed in HSE06, with D3 dispersion if its ground state is in HSE06+D3 or has layers, chains or molecules, and strained slightly along each independent direction, in its magnetic order. Each cell's atoms are relaxed on a coarse k-mesh, and r²SCAN's change of stress on a fine one corrects for that, except in magnetic, correlated or nearly gapless insulators. The moduli are Hill's means at 0 K. The DFT code relaxes the crystal and each strained cell's atoms, and gives the stresses. Our own scripts combine them and fit the constants."}, "caution": "Some of these results are doubtful; see the notes after them.", "values": {"bulk_modulus_in_HSE06_in_GPa": 87, "shear_modulus_in_HSE06_in_GPa": 42, "Young's_modulus_in_HSE06_in_GPa": 108}, "structure": {"cell": {"a": 5.859}, "sites": [["La", "4a", 0, 0, 0], ["S", "4b", 0.5, 0.5, 0.5]], "relaxed_in": "HSE06", "starting_structure": "a measured one from the Crystallography Open Database"}, "notes_on_the_results": {"notes": ["The DFT code strained the relaxed crystal in HSE06. Its stresses are corrected for a coarse k-mesh by runs of r²SCAN. r²SCAN has next to no gap there, so that correction is rough.", "Elastic constants in GPa (atoms relaxed under strains of about 2%): C₁₁ = 206, C₁₂ = 27.5, C₄₄ = 23.8.", "A polycrystal, by Hill's mean: bulk modulus 87.0 GPa, shear modulus 41.8 GPa, Young's modulus 108 GPa, Poisson's ratio 0.29. The crystal is so anisotropic that the mean is only a rough guide, since Reuss's and Voigt's bounds put the shear modulus between 33.7 and 50.0 GPa.", "With 1,331 k-points on the coarse mesh in place of 1,024, the bulk and shear moduli are 87.0 and 42.3 GPa, and single strains' stiffnesses move by up to 2%.", "Held at the hybrid's lattice and not its own, and with its atoms relaxed, r²SCAN gives a bulk modulus of 90.3 GPa and a shear modulus of 42.4 GPa."], "on_the_method": {"caveats": ["With 1,331 k-points on the coarse mesh in place of 1,024, the bulk and shear moduli are 87.0 and 42.3 GPa, and single strains' stiffnesses move by up to 2%."]}}, "run_times": {"this_calculation": ["r²SCAN relaxation in a fixed cell for the elastic constants (2 atoms, 20×20×20 k-mesh, 1 step): 5 s on 4 vCPUs (Intel Xeon).", "r²SCAN relaxation in a fixed cell for the elastic constants, 2 runs (2 atoms, 20×20×20 k-mesh, 1 step): 23 to 24 s each on 16 vCPUs (Intel Xeon).", "HSE06 relaxation in a fixed cell for the elastic constants, 2 runs (2 atoms, 1,024 k-points, 1 step): 1.9 to 2.5 min each on 16 vCPUs (Intel Xeon).", "r²SCAN single point for the elastic constants, 6 runs (2 atoms): from 3 s (11×11×11 k-mesh) to 32 s (20×20×20 k-mesh) on 4 vCPUs, summing to 82 s.", "HSE06 single point for the elastic constants, 2 runs (2 atoms, 11×11×11 k-mesh): 92 to 97 s each on 16 vCPUs (Intel Xeon).", "Together these used 2.3 vCPU-hours."]}}